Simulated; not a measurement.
{"formula": "Mg4NiPt3", "space_group": "I4/mmm", "property": "electric field gradients and quadrupole couplings", "method": {"name": "r²SCAN", "program": "our DFT code", "known_error": "These runs use's own PAW data, which differ from the ground state's."}, "notes": ["The gradients are for atoms at rest. Vzz is the tensor's principal value of largest size. A coupling is the size of eQVzz/h, for the isotope's tabulated quadrupole moment Q (Stone, IAEA, INDC(NDS)-0833, 2021). A site's number counts its element's sites in the structure's order.", "Spin–orbit coupling is left out, which can move the gradients at and beside Pt. In our tests it moved some heavy elements' by next to nothing, and Bi's in Bi₂Se₃ by over half."], "caution": "Some of these results are doubtful; see the notes after them.", "values": {"sites": {"Mg": {"Vzz_1e21_V_per_m2": -0.29, "asymmetry": 0.57, "isotope": "25Mg", "quadrupole_coupling_size_MHz": 1.41, "highest_NQR_line_MHz": 0.4}, "Ni": {"Vzz_1e21_V_per_m2": 0.56, "asymmetry": 0.0, "isotope": "61Ni", "quadrupole_coupling_size_MHz": 2.2, "highest_NQR_line_MHz": 1.1}, "Pt1": {"Vzz_1e21_V_per_m2": -5.83, "asymmetry": 0.0, "Vzz_axis": "along c"}, "Pt2": {"Vzz_1e21_V_per_m2": -6.24, "asymmetry": 0.0, "Vzz_axis": "along c (towards a neighbouring Ni)"}}}, "structure": {"cell": {"a": 4.475, "c": 12.03}, "sites": [["Mg", "8g", 0, 0.5, 0.1237], ["Ni", "2a", 0, 0, 0], ["Pt", "2b", 0, 0, 0.5], ["Pt", "4e", 0, 0, 0.2471]], "relaxed_in": "r²SCAN", "starting_structure": "a calculated one from the Alexandria database"}, "ground_state": {"method": "r²SCAN", "program": "our DFT code", "energy_above_hull_meV_per_atom": 42, "magnetic_order": "none"}, "notes_on_the_results": {"notes": ["By Löwdin's projections in our DFT code, Pt1's d orbitals hold 9.45 electrons, and dxy + dx²−y² − (dxz + dyz)/2 − dz² is +0.04, with z along the axis of Vzz; Pt2's d orbitals hold 9.44 electrons, and dxy + dx²−y² − (dxz + dyz)/2 − dz² is +0.03, with z along the axis of Vzz. These counts move charge from anions to cations, so they compare only between sites with like neighbours, and to about 0.03 electron. A positive imbalance makes Vzz more positive, but uneven p orbitals, which aren't counted, often outweigh it.", "The gradient at Pt1 and Pt2 is what is left of large parts that cancel.", "The gradient at Ni is less sure than the known error says. In our repeats of gradients over 0.3 × 10²¹ V/m² that passed our other checks, our DFT code's and VASP's sizes differed by over a quarter at 17 of 48 sites of Ni, against 4% of the sites of most other elements.", "At Mg and Ni, a coarser mesh of k-points may change the gradient by up to a quarter, or by 0.04 × 10²¹ V/m² where it is small.", "We haven't compared a gradient at Pt1 and Pt2 with measurement, so the known error doesn't cover it."]}, "run_times": {"this_property": ["Our DFT code, r²SCAN single point with electric field gradients (8 atoms, 3,888 k-points): 50 s on 4 vCPUs (Intel Xeon).", "Our DFT code, r²SCAN single point with electric field gradients on a coarser k-mesh as a check (8 atoms, 1,600 k-points): 30 s on 4 vCPUs (Intel Xeon).", "Our DFT code, r²SCAN single point (8 atoms, 800 k-points): 25 s on 4 vCPUs (AMD EPYC).", "Together these used 7.0 vCPU-minutes."]}}